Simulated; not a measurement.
{"material": "amorphous In₇₃Zn₂₇ oxide", "nominal_atomic_percent": {"In": 30.87, "O": 57.72, "Zn": 11.42}, "how_its_cells_were_made": "The learned potential PET-MAD-S 1.6 cooled 6 melts of about 97 atoms (starting temperature 3100 to 3300 K) at 69 to 210 K/ps, with its pressure corrected to DFT's, to 45% of their starting temperature, and then to 300 K in a few ps. VASP, in r²SCAN+rVV10 without spin, then relaxed each glass's atoms and volume at 0 K. Springs kept the hot anions from pairing. So fast a quench leaves more disorder than a real glass has, and the composition may really crystallise or unmix.", "cell": "Number 3 of 6. One cell's values scatter about the glass's.", "atoms_in_the_cell": {"In": 30, "O": 56, "Zn": 11}, "structure": {"method": "A learned potential's quench, last relaxed in r²SCAN+rVV10 by our DFT code.", "cubic_cell_side_angstrom": 10.871, "positions_angstrom": {"In": [[10.43, 3.04, 4.11], [8.31, 0.01, 5.21], [0.35, 1.13, 6.42], [2.37, 6.4, 2.03], [10.49, 8.43, 0.53], [6.32, 0.9, 2.22], [3.22, 7.34, 5.19], [1.57, 3.22, 1.55], [5.36, 6.2, 8.22], [3.32, 1.08, 4.63], [8.5, 5.99, 5.67], [0.6, 9.29, 3.69], [5.58, 6.4, 2.98], [7.6, 3.88, 2.86], [6.23, 2.74, 9.78], [6.25, 8.31, 5.81], [9.74, 0.46, 1.76], [6.81, 8.79, 0.11], [10.59, 5.42, 10.37], [0.91, 1.67, 9.53], [8.25, 8.69, 2.95], [2.48, 4.26, 4.59], [4.12, 0.4, 10.67], [8.43, 2.83, 7.32], [0.27, 9.11, 7.43], [4.06, 2.48, 7.48], [2.87, 4.59, 9.64], [7.39, 5.71, 0.27], [9.01, 10.78, 9.1], [8.61, 7.67, 8.43]], "O": [[0.27, 3.47, 10.77], [6.06, 6.99, 10.05], [6.85, 10.15, 6.43], [4.02, 7.58, 1.4], [3.69, 5.68, 3.58], [2.08, 7.95, 3.57], [7.17, 6.69, 7.26], [2.13, 8.48, 6.87], [4.64, 7.45, 6.73], [7.5, 9.33, 9.11], [5.28, 2.05, 0.69], [9.22, 4.7, 4.02], [7.06, 7.39, 1.76], [0.95, 5.36, 8.7], [5.97, 2.58, 3.42], [10.14, 7.72, 2.61], [5.52, 10.15, 1.0], [1.35, 0.13, 8.05], [6.38, 2.6, 6.76], [0.98, 4.79, 2.96], [1.39, 0.11, 4.86], [0.64, 10.0, 1.64], [3.92, 3.04, 5.52], [0.27, 1.85, 2.55], [8.66, 9.61, 0.98], [10.45, 2.37, 7.99], [7.03, 10.38, 3.55], [9.17, 1.92, 5.39], [0.98, 3.08, 5.62], [2.98, 2.72, 3.06], [2.21, 5.7, 6.07], [3.05, 4.56, 0.84], [5.0, 8.14, 4.08], [0.95, 6.78, 0.52], [3.66, 9.58, 9.57], [7.97, 7.78, 4.77], [9.98, 7.44, 6.91], [9.32, 4.62, 6.95], [6.05, 4.76, 1.64], [7.86, 3.97, 9.95], [9.97, 1.06, 10.57], [9.66, 10.26, 3.72], [9.67, 10.56, 6.95], [4.9, 4.17, 8.78], [10.33, 9.08, 9.38], [4.96, 1.26, 8.95], [3.66, 0.04, 2.86], [7.65, 1.42, 8.73], [2.34, 2.92, 8.55], [9.06, 6.82, 10.3], [4.0, 0.47, 6.54], [2.29, 1.39, 0.3], [9.06, 4.79, 1.34], [6.63, 5.17, 4.49], [3.4, 6.53, 9.1], [8.22, 2.0, 1.81]], "Zn": [[1.99, 0.45, 2.0], [3.13, 10.04, 7.73], [3.9, 7.87, 10.39], [10.16, 5.82, 2.66], [6.12, 0.57, 7.53], [5.81, 3.51, 5.16], [4.55, 3.43, 1.99], [0.36, 4.15, 7.28], [4.33, 9.15, 2.53], [1.97, 6.71, 7.72], [9.15, 2.91, 0.19]]}}, "density": {"method": "The volume that VASP's r²SCAN+rVV10 gave after the learned potential's quench.", "known_error": "It was 4% from the measured density (root mean square) in 45 oxide glasses and dense films.", "g_per_cm3": 6.54}, "thermal_conductivity": {"method": "Calculated by the harmonic theory of Allen and Feldman, in r²SCAN+rVV10 without spin, by our plane-wave PAW DFT code. That relaxed the cell's atoms again at its volume, to 0.003 eV/Å, and found its force constants by perturbation theory, at 500 eV and Γ. They were interpolated to 4×4×4 wavevectors, with the long-ranged forces of the Born charges. A mode's diffusivity sums its couplings to the others by the heat flux, and we gave that sum's delta function a Gaussian's standard deviation of 0.99 meV, which is four spacings of the lower half of the modes. The modes have Bose–Einstein statistics, and the structure is frozen at every temperature. Anharmonicity, the long free paths of sound waves, any electrons' heat and a film's interfaces are left out.", "known_error": "It usually reads low, and it failed its check on films. For about 55 bulk oxide glasses at room temperature, it gave a median 0.8 of the measured value, and 0.65 to 1.1 for eight in ten. About a quarter of those were measured as diffusivities, which we multiplied by our own heat capacities. For 19 oxide and nitride films the median was 0.8 too, but that range was 0.5 to 1.6, and it predicted the changes between one laboratory's films no better than assuming none. In–Zn and In–Ga–Zn oxides read 0.45 to 0.75, and no oxide of Hf or Zr could be checked. Other temperatures are nearly unchecked, and the cold values can be much lower still, as Si₃N₄'s was at 100 K.", "at_300_k_w_per_m_k": 0.784, "along_x_y_and_z_at_300_k_w_per_m_k": [0.784, 0.818, 0.751], "by_temperature_w_per_m_k": {"100 K": 0.455, "150 K": 0.59, "200 K": 0.681, "250 K": 0.743, "300 K": 0.784, "400 K": 0.834, "500 K": 0.861, "600 K": 0.876}}, "dielectric_response": {"method": "Perturbation theory in r²SCAN+rVV10 by our DFT code, on a shifted 2×2×2 mesh, with the ions' part from the harmonic modes at Γ. One soft mode can dominate that part in a cell.", "known_error": "These weren't themselves checked against measurements. In 356 oxide cells both constants were a median 2% above those of a method in VASP, whose static constant erred by about 25% against measured oxides. That one was 1.6 to 1.8 times too high for five of nine films with much La or Zr, and only 0.4 to 0.6 of the four highest measured constants, those of Nb₂O₅, SrTa₂O₆, LaLuO₃ and a bismuth borate.", "electronic_dielectric_constant": 4.45, "static_dielectric_constant": 15.3, "mean_born_charges_e": {"In": 3.19, "O": -2.14, "Zn": 2.18}}, "notes_on_the_results": {"remarks": ["2 of the 6 melts showed Bragg peaks at first, and ended amorphous only when cooled again, faster."]}, "run_times": ["r²SCAN+rVV10 relaxation, perturbation theory with a field and Allen–Feldman sums in our DFT code (97 atoms): 649 s on 16 vCPUs (AMD EPYC)."]}